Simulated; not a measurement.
{"formula": "C6H13NO2", "space_group": "P1", "property": "band gap", "method": {"name": "HSE06, without phonons or spin–orbit coupling, but for the values that name the coupling", "program": "dft", "known_error": "In our tests on crystals of molecules or rare-gas atoms, HSE06's gap was 2 to 4.6 eV narrower than our G₀W₀'s and 3.8 narrower than one measured band gap, though 0.3 above one edge of absorption."}, "notes": ["HSE06's band edges were sought on its k-mesh, at points where the ground state's bands lie at or near their edges, and where its own levels pointed to a narrower gap. So a place that symmetry doesn't fix is usually taken from those bands, and is only rough.", "Coordinates of k are in the reciprocal axes of the conventional cell."], "values": {"band_gap_eV": 6.82, "gap_type": "indirect", "valence_top_at": "near k = (0.26, −0.26, 0)", "conduction_bottom_at": "Γ", "least_direct_gap_eV": 6.88, "least_direct_gap_at": "near k = (0.02, 0.31, 0.33)", "band_gap_with_spin_orbit_eV": 6.82}, "structure": {"cell": {"a": 5.088, "b": 5.377, "c": 13.363, "alpha": 92.7, "beta": 98.01, "gamma": 111.28}, "sites": [["C", "1a", 0, 0, 0], ["C", "1a", 0.0039, 0.7222, 0.0183], ["C", "1a", 0.0583, 0.3545, 0.5651], ["C", "1a", 0.0744, 0.692, 0.1319], ["C", "1a", 0.3098, 0.9446, 0.1886], ["C", "1a", 0.6303, 0.0893, 0.6423], ["C", "1a", 0.6471, 0.978, 0.4605], ["C", "1a", 0.757, 0.0977, 0.7536], ["C", "1a", 0.7732, 0.8263, 0.7763], ["C", "1a", 0.8255, 0.079, 0.5662], ["C", "1a", 0.8058, 0.612, 0.1809], ["C", "1a", 0.8514, 0.5243, 0.2865], ["H", "1a", 0.1838, 0.4383, 0.6405], ["H", "1a", 0.2044, 0.3434, 0.5138], ["H", "1a", 0.1495, 0.5245, 0.1341], ["H", "1a", 0.169, 0.6927, 0.8864], ["H", "1a", 0.2103, 0.4748, 0.9683], ["H", "1a", 0.2264, 0.1043, 0.1975], ["H", "1a", 0.3565, 0.0269, 0.795], ["H", "1a", 0.3888, 0.9072, 0.2642], ["H", "1a", 0.4229, 0.807, 0.9891], ["H", "1a", 0.4278, 0.9156, 0.6254], ["H", "1a", 0.491, 1.0195, 0.1485], ["H", "1a", 0.4919, 0.7732, 0.4579], ["H", "1a", 0.5285, 0.1064, 0.4385], ["H", "1a", 0.5781, 0.2688, 0.6342], ["H", "1a", 0.5721, 0.3567, 0.8109], ["H", "1a", 0.6267, 0.1417, 0.8931], ["H", "1a", 0.6341, 0.4488, 0.1316], ["H", "1a", 0.654, 0.4623, 0.3184], ["H", "1a", 0.7823, 0.9807, 0.4035], ["H", "1a", 0.7374, 0.7823, 0.1849], ["H", "1a", 0.7943, 0.5702, 0.9869], ["H", "1a", 0.9273, 0.9374, 0.5887], ["H", "1a", 0.9692, 0.2564, 0.7729], ["H", "1a", 0.92, 0.3536, 0.2838], ["H", "1a", 0.9615, 0.4959, 0.538], ["H", "1a", 1.0136, 0.6851, 0.3396], ["O", "1a", 0.2163, 0.1656, 0.9721], ["O", "1a", 0.5557, 0.6583, 0.803], ["O", "1a", 0.7814, 0.0449, 0.0151], ["O", "1a", 0.9972, 0.7874, 0.7649], ["N", "1a", 0.2154, 0.6714, 0.9624], ["N", "1a", 0.5672, 0.1599, 0.8175]], "relaxed_in": "r²SCAN+rVV10", "starting_structure": "a measured one from the Crystallography Open Database"}, "ground_state": {"method": "r²SCAN+rVV10", "program": "dft", "energy_above_hull_meV_per_atom": 63, "band_gap_eV": 5.49, "magnetic_order": "none"}, "notes_on_the_results": {"notes": ["Spin–orbit coupling doesn't change the gap in r²SCAN on this structure, and so is taken not to change HSE06's.", "The remaining notes are on the crystal's structure and ground state.", "Its volume ends 6% smaller than in the measured structure from which it began. The calculation leaves out thermal and zero-point expansion."]}, "run_times": {"this_property": ["HSE06 single point with band energies (44 atoms, 24 k-points, bands at 8 k-points): 37 s on 16 vCPUs (AMD EPYC).", "r²SCAN single point, 2 runs (44 atoms): 6 s (32 k-points) and 26 s (140 k-points) on 16 vCPUs (AMD EPYC).", "r²SCAN single point with band energies, 2 runs (44 atoms, 32 k-points): 14 s (bands at 82 k-points) and 22 s (bands at 153 k-points) on 16 vCPUs (AMD EPYC).", "r²SCAN+SOC single point with band energies (44 atoms, 32 k-points, with a search for the band edges over many further k-points): 79 s on 16 vCPUs (AMD EPYC).", "Together these used 49 vCPU-minutes.", "Of these, the runs added for a study of the band edges with spin–orbit coupling (methods run: r²SCAN, r²SCAN+SOC) used 39 vCPU-minutes.", "A calculation may also rest on runs that weren't added for it."]}}